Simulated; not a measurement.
{"series": "Loss of L from AlF3L as a neutral molecule, in the gas", "what_changes": "the ligand L", "about": "These values are gathered from the members' own records, and the series may have further members that aren't given here. A pair of members is compared in the methods that have both. The methods disagree on it if two put it in opposite orders, each by more than any stated margin, and it's otherwise too close to tell if one is within that margin. Signs are counted likewise. A percentage is null where the mean size is within the margin. Agreement between methods doesn't show that they're right.", "quantities": [{"quantity": "the reaction's enthalpy at 298 K, in kJ/mol", "methods_and_checks": ["Single points, in Gaussian bases, on PBE0-D3(BJ) structures, with shared vibrational and spin–orbit terms. CCSD(T) is in a triple-zeta basis, with MP2's correction to quadruple zeta. A member may never have been made. The check that follows covers only the members that are marked as within it. On 25 measured binding enthalpies of neutral ligands (mostly CO on transition metals, and amines and ethers on group 13), ωB97M-V is off by a mean of 13 kJ/mol (12%), and misses the marks that were set beforehand."], "members": [{"member": "AlF3(C2H4) (L = C2H4, ethylene)", "note": "It's within the check.", "ωB97M-V": 69.7, "PBE0-D3(BJ)": 71.0, "r²SCAN-D4": 73.6, "ωB97M(2)": 66.4, "CCSD(T)": 62.4}, {"member": "AlF3(CO) (L = CO, carbonyl)", "note": "It's within the check.", "ωB97M-V": 56.7, "PBE0-D3(BJ)": 63.3, "r²SCAN-D4": 65.9, "ωB97M(2)": 59.2, "CCSD(T)": 56.2}, {"member": "AlF3(PH3) (L = PH3, phosphine)", "note": "It's within the check.", "ωB97M-V": 79.0, "PBE0-D3(BJ)": 88.3, "r²SCAN-D4": 87.0, "ωB97M(2)": 80.3, "CCSD(T)": 78.6}, {"member": "AlF3(PMe3) (L = PMe3, trimethylphosphine)", "note": "It's within the check.", "ωB97M-V": 142.5, "PBE0-D3(BJ)": 156.4, "r²SCAN-D4": 154.0, "ωB97M(2)": 142.8, "CCSD(T)": 139.4}, {"member": "AlF3(AsH3) (L = AsH3, arsine)", "note": "It's within the check.", "ωB97M-V": 65.2, "PBE0-D3(BJ)": 72.0, "r²SCAN-D4": 69.5, "ωB97M(2)": 66.9, "CCSD(T)": 63.4}, {"member": "AlF3(NH3) (L = NH3, ammine)", "note": "It's within the check.", "ωB97M-V": 164.1, "PBE0-D3(BJ)": 167.0, "r²SCAN-D4": 168.8, "ωB97M(2)": 163.8, "CCSD(T)": 162.9}, {"member": "AlF3(NH2Me) (L = NH2Me, methylamine)", "note": "It's within the check.", "ωB97M-V": 179.3, "PBE0-D3(BJ)": 180.8, "r²SCAN-D4": 183.8, "ωB97M(2)": 179.5, "CCSD(T)": 178.8}, {"member": "AlF3(NHMe2) (L = NHMe2, dimethylamine)", "note": "It's within the check.", "ωB97M-V": 187.5, "PBE0-D3(BJ)": 186.8, "r²SCAN-D4": 190.8, "ωB97M(2)": 188.0, "CCSD(T)": 187.6}, {"member": "AlF3(NMe3) (L = NMe3, trimethylamine)", "note": "It's within the check.", "ωB97M-V": 191.1, "PBE0-D3(BJ)": 187.9, "r²SCAN-D4": 192.9, "ωB97M(2)": 191.5, "CCSD(T)": 191.2}, {"member": "AlF3(py) (L = py, pyridine)", "note": "It's within the check.", "ωB97M-V": 179.0, "PBE0-D3(BJ)": 180.6, "r²SCAN-D4": 183.5, "ωB97M(2)": 178.7, "CCSD(T)": 177.5}, {"member": "AlF3(NCMe) (L = NCMe, acetonitrile)", "note": "It's within the check. ", "ωB97M-V": 128.8, "PBE0-D3(BJ)": 132.0, "r²SCAN-D4": 135.4, "ωB97M(2)": 127.7, "CCSD(T)": 127.5}, {"member": "AlF3(OH2) (L = OH2, aqua)", "note": "It's within the check.", "ωB97M-V": 123.2, "PBE0-D3(BJ)": 122.5, "r²SCAN-D4": 127.4, "ωB97M(2)": 121.2, "CCSD(T)": 121.7}, {"member": "AlF3(OMe2) (L = OMe2, dimethyl ether)", "note": "It's within the check.", "ωB97M-V": 148.1, "PBE0-D3(BJ)": 143.4, "r²SCAN-D4": 149.3, "ωB97M(2)": 146.9, "CCSD(T)": 148.8}, {"member": "AlF3(thf) (L = thf, tetrahydrofuran)", "note": "It's within the check.", "ωB97M-V": 161.2, "PBE0-D3(BJ)": 157.0, "r²SCAN-D4": 163.4, "ωB97M(2)": 159.5, "CCSD(T)": 160.9}, {"member": "AlF3(SMe2) (L = SMe2, dimethyl sulfide)", "note": "It's within the check.", "ωB97M-V": 124.0, "PBE0-D3(BJ)": 129.6, "r²SCAN-D4": 131.9, "ωB97M(2)": 122.9, "CCSD(T)": 120.1}], "agreement": {"margin": 4.0, "all methods": {"on_each_member's_sign": {"agree": 15, "disagree": 0}, "on_each_pair's_order": {"agree": 96, "disagree": 1, "too_close_to_tell": 8}}, "PBE0-D3(BJ) against ωB97M-V": {"on_each_member's_sign": {"agree": 15, "disagree": 0}, "on_each_pair's_order": {"agree": 97, "disagree": 1, "too_close_to_tell": 7}, "mean_difference": 2.61, "mean_absolute_difference_as_percent_of_the_mean_size": 3.3, "mean_absolute_difference_in_changes_between_members_as_percent_of_their_mean_size": 11.1}, "r²SCAN-D4 against ωB97M-V": {"on_each_member's_sign": {"agree": 15, "disagree": 0}, "on_each_pair's_order": {"agree": 98, "disagree": 1, "too_close_to_tell": 6}, "mean_difference": 5.19, "mean_absolute_difference_as_percent_of_the_mean_size": 3.9, "mean_absolute_difference_in_changes_between_members_as_percent_of_their_mean_size": 6.1}, "ωB97M(2) against ωB97M-V": {"on_each_member's_sign": {"agree": 15, "disagree": 0}, "on_each_pair's_order": {"agree": 100, "disagree": 0, "too_close_to_tell": 5}, "mean_difference": -0.273, "mean_absolute_difference_as_percent_of_the_mean_size": 0.9, "mean_absolute_difference_in_changes_between_members_as_percent_of_their_mean_size": 3.3}, "CCSD(T) against ωB97M-V": {"on_each_member's_sign": {"agree": 15, "disagree": 0}, "on_each_pair's_order": {"agree": 100, "disagree": 0, "too_close_to_tell": 5}, "mean_difference": -1.49, "mean_absolute_difference_as_percent_of_the_mean_size": 1.2, "mean_absolute_difference_in_changes_between_members_as_percent_of_their_mean_size": 3.8}}}, {"quantity": "the length of the bond that breaks, in Å", "methods_and_checks": ["Relaxed in PBE0-D3(BJ), in the DFT code. On 33 measured gas-phase bond lengths, PBE0-D3(BJ) is off by a mean of 0.009 Å (0.5%), and passes the marks that were set beforehand."], "members": [{"member": "AlF3(CO) (L = CO, carbonyl)", "PBE0-D3(BJ)": 2.19}, {"member": "AlF3(PH3) (L = PH3, phosphine)", "PBE0-D3(BJ)": 2.49}, {"member": "AlF3(PMe3) (L = PMe3, trimethylphosphine)", "PBE0-D3(BJ)": 2.419}, {"member": "AlF3(AsH3) (L = AsH3, arsine)", "PBE0-D3(BJ)": 2.586}, {"member": "AlF3(NH3) (L = NH3, ammine)", "PBE0-D3(BJ)": 1.994}, {"member": "AlF3(NH2Me) (L = NH2Me, methylamine)", "PBE0-D3(BJ)": 1.981}, {"member": "AlF3(NHMe2) (L = NHMe2, dimethylamine)", "PBE0-D3(BJ)": 1.98}, {"member": "AlF3(NMe3) (L = NMe3, trimethylamine)", "PBE0-D3(BJ)": 1.984}, {"member": "AlF3(py) (L = py, pyridine)", "PBE0-D3(BJ)": 1.969}, {"member": "AlF3(NCMe) (L = NCMe, acetonitrile)", "PBE0-D3(BJ)": 1.975}, {"member": "AlF3(OH2) (L = OH2, aqua)", "PBE0-D3(BJ)": 1.935}, {"member": "AlF3(OMe2) (L = OMe2, dimethyl ether)", "PBE0-D3(BJ)": 1.898}, {"member": "AlF3(thf) (L = thf, tetrahydrofuran)", "PBE0-D3(BJ)": 1.881}, {"member": "AlF3(SMe2) (L = SMe2, dimethyl sulfide)", "PBE0-D3(BJ)": 2.385}]}]}